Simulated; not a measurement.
{"formula": "LiCuI2", "space_group": "I-42d", "property": "relaxed structure and formation energy", "method": {"name": "r²SCAN+rVV10", "program": "our DFT code"}, "notes": ["A learned potential took the relaxation's first steps, and DFT finished it. No distortion of lower symmetry was looked for, except any that an order of spins or orbitals brings, so the crystal may be unstable against one.", "The values with spin–orbit coupling rest on a further run, with no atom moved. All the others leave it out. In our tests on six compounds, our DFT code and VASP differed by 0.01 eV per atom on average in the coupling's effect on the formation energy.", "The hull is built from a list of measured and predicted phases of these elements, in the same method. Most of those were relaxed by a learned potential and then loosely by DFT, which in a few left the potential's cell as it was.", "In our tests the cohesive energies of 22 transition metals missed by 0.4 eV per atom on average, and a compound carries its elements' errors in proportion.", "The formation energy is relative to bcc Li, fcc Cu and solid I₂.", "Our list of phases has no other structure of this formula, so none was compared.", "r²SCAN binds monovalent Cu in halides too weakly against divalent Cu and the metal, by 0.3 to 0.5 eV for each Cu atom in our tests against measurement. So it makes the real CuCl, CuBr and CuI unstable, and halides with less Cu too stable.", "r²SCAN+rVV10 puts Cu's and Ag's filled d levels too high, so such a compound's gap is typically 1 to 2 eV too narrow, and can close.", "With spin–orbit coupling a gap in r²SCAN+rVV10 is usually too narrow, so it needn't be nearer the real one than the gap without."], "values": {"formation_energy_eV_per_atom": -0.75, "energy_above_hull_meV_per_atom": 30, "cohesive_energy_eV_per_atom": 2.91, "band_gap_eV": 2.76, "gap_is_direct": true, "least_direct_gap_eV": 2.76, "density_g_per_cm3": 4.62, "volume_Å3_per_atom": 29.15, "magnetic_order": "none", "formation_energy_with_spin_orbit_eV_per_atom": -0.734, "band_gap_with_spin_orbit_eV": 2.64, "least_direct_gap_with_spin_orbit_eV": 2.64, "dimensions_of_bonding": 3, "is_polar": false, "nearest_neighbours_Å": {"Cu–I": 2.6, "Li–I": 2.73}, "neighbours": {"Li": "4 I at 2.73 Å [LiI₄ tetrahedron]", "Cu": "4 I at 2.60 Å [CuI₄ tetrahedron]", "I": "2 Cu at 2.60 Å and 2 Li at 2.73 Å"}, "lowest_mixture_of_other_formulas": [{"formula": "LiI", "space_group": "Fm-3m", "share_of_atoms": 0.5, "formation_energy_eV_per_atom": -1.365, "structure_is_from": "the Materials Project"}, {"formula": "Cu4I5", "space_group": "I-4", "share_of_atoms": 0.45, "formation_energy_eV_per_atom": -0.215, "structure_is_from": "OQMD"}, {"formula": "Cu", "share_of_atoms": 0.05}], "energy_above_that_mixture_meV_per_atom": 30}, "structure": {"cell": {"a": 6.181, "c": 12.207}, "sites": [["Li", "4a", 0, 0, 0], ["Cu", "4b", 0, 0, 0.5], ["I", "8d", 0.2674, 0.25, 0.125]], "relaxed_in": "r²SCAN+rVV10", "before_relaxation": {"source": "a calculated one from the Alexandria database", "space_group": "I-42d", "cell": {"a": 6.267, "c": 12.414}, "sites": [["Li", "4a", 0, 0, 0], ["Cu", "4b", 0, 0, 0.5], ["I", "8d", 0.2689, 0.25, 0.125]]}}, "notes_on_the_results": {"notes": ["Through its 4 I, Li shares corners with 4 Li (Li–I–Li 105°) and 8 Cu. Through its 4 I, Cu shares corners with 8 Li and 4 Cu (Cu–I–Cu 113°).", "The relaxed crystal is itself among the listed phases, one from Alexandria.", "No moments survive from a start with parallel spins.", "The band gap is direct, at Γ."], "on_the_method": {"known_error": "On compounds with a large volume per atom in our tests, it missed measured formation enthalpies by 0.06 eV per atom and volumes by 1.7% on average. Its competing phases and elements may have used any of our builds. Put on one zero, their energies agreed within 0.13 meV per atom in nine of ten, but about one magnetic run in fifty ended in another state."}}, "run_times": {"relaxation_and_ground_state": ["The learned potential PET-MAD, first guess at the structure, which DFT may not use (8 atoms): 15 s on 4 vCPUs (AMD EPYC).", "Our DFT code, r²SCAN+rVV10 single point, 3 runs (8 atoms): from 14 s (32 k-points) to 26 s (200 k-points) on 4 vCPUs (Intel Xeon), summing to 58 s.", "Our DFT code, r²SCAN+rVV10 relaxation (8 atoms, 36 k-points, 5 steps): 18 s on 4 vCPUs (Intel Xeon).", "Our DFT code, r²SCAN+rVV10 single point with band energies, 2 runs (8 atoms, 36 k-points): 8 s (bands at 3 k-points) and 22 s (bands at 49 k-points) on 4 vCPUs (Intel Xeon).", "Our DFT code, r²SCAN+rVV10+SOC single point with band energies, 2 runs (8 atoms, 32 k-points): 5 s (with a search for the band edges over many further k-points) and 10 s (bands at 8 k-points) on 16 vCPUs.", "Together these used 12 vCPU-minutes."]}}